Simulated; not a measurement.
{"formula": "YMoO3", "space_group": "Pnma", "property": "dielectric response", "method": {"name": "r²SCAN+U (U = 2.7 eV on Mo) finite displacements for the vibrations and the Born charges, by forces and Berry phases, and HSE06 perturbation theory for the electronic permittivity, at 0 K, in its magnetic order", "program": "dft", "known_error": "In our tests of this method on magnetic insulators in which HSE06 gave a value, most of them with a U, the electronic permittivity was typically 5% from the measured one (12 crystals, whose mean errors reached 10%), and the static one typically 7% (15, many measured at room temperature, whose mean errors reached 21%), but no tested crystal had a moment on a 4d or 5d metal."}, "notes": ["The indices and the reflectance, at normal incidence, hold well below the gap and above the vibrations, and the polarisability is by Clausius and Mossotti's relation. A single permittivity is a mean over directions, and the single index and the reflectance follow from the mean electronic permittivity. The principal indices are listed lowest first, and the birefringence is their spread.", "Tensors have x along a and y in the plane of a and b, and a Born tensor is that of the atom at its site's listed position, with a row for each direction of the field. An element's sites are numbered in the structure's order.", "The listed frequencies are harmonic, at Γ and transverse, with each degenerate set given once. Stability away from Γ wasn't calculated.", "The remaining notes are on the crystal's structure and ground state.", "The gap in r²SCAN+U may be too narrow, but a U on Mo or W can also open a gap in a crystal that is really a metal.", "r²SCAN+U can choose the wrong magnetic order, or give one to a crystal that really has none."], "caution": "Some of these results are doubtful; see the notes after them.", "structure": {"cell": {"a": 5.802, "b": 7.851, "c": 5.432}, "sites": [["Y", "4c", 0.0679, 0.25, 0.4791], ["Mo", "4a", 0, 0, 0], ["O", "4c", 0.4348, 0.25, 0.6371], ["O", "8d", 0.1915, 0.5669, 0.6839]], "relaxed_in": "r²SCAN+U (U = 2.7 eV on Mo)", "starting_structure": "a calculated one from the Alexandria database"}, "values": {"static_permittivity": 18.8, "electronic_permittivity": 5.25, "ionic_permittivity": 13.5, "refractive_index": 2.29, "principal_refractive_indices": [2.221, 2.312, 2.339], "birefringence": 0.118, "reflectance_below_the_gap": 0.154, "electronic_polarisability_Å3_per_formula_unit": 8.66, "static_permittivity_tensor": [[15.3, 0, 0], [0, 23.2, 0], [0, 0, 17.8]], "electronic_permittivity_tensor": [[5.47, 0, 0], [0, 4.93, 0], [0, 0, 5.35]], "born_charges_e": [{"site": "Y", "mean": 4.01, "tensor": [[4.18, 0, 0.22], [0, 3.69, 0], [0.22, 0, 4.15]]}, {"site": "Mo", "mean": 3.23, "tensor": [[3.4, -0.1, 0.01], [-0.23, 3.08, -0.23], [0.25, 0.13, 3.21]]}, {"site": "O1", "mean": -2.41, "tensor": [[-1.82, 0, -0.41], [0, -3.2, 0], [-0.39, 0, -2.22]]}, {"site": "O2", "mean": -2.41, "tensor": [[-2.88, 0.25, 0.69], [0.25, -1.79, 0.08], [0.77, 0.01, -2.57]]}], "infrared_active_frequencies_cm-1": [106, 125, 148, 159, 170, 193, 214, 244, 255, 268, 268, 274, 306, 312, 349, 382, 408, 448, 460, 493, 505, 509, 511, 527, 541], "permittivity_that_each_adds": [3.57, 0.4, 0.59, 0.95, 1.82, 0.89, 0.06, 0.11, 0.26, 0.0, 0.23, 0.0, 0.21, 0.07, 0.58, 0.11, 0.68, 0.75, 0.22, 0.62, 0.1, 0.04, 0.01, 0.84, 0.44], "other_optical_frequencies_cm-1": [65, 80, 104, 132, 132, 153, 156, 165, 210, 210, 228, 261, 262, 278, 302, 317, 355, 401, 402, 417, 435, 445, 447, 487, 511, 520, 560, 583, 591, 633, 674, 676], "highest_polar_longitudinal_frequency_cm-1": 688}, "ground_state": {"method": "r²SCAN+U", "program": "dft", "energy_above_hull_meV_per_atom": 0, "magnetic_order": "antiferromagnetic"}, "notes_on_the_results": {"notes": ["Perturbation theory here doesn't take r²SCAN with spin, so the electronic permittivity is HSE06's, on the same structure. The field's k-mesh was a little too coarse. So HSE06's response is corrected by half of the change that PBEsol+U shows from that mesh to a converged one, since HSE06's electronic permittivity changed by about that share in our tests. Uncorrected, the mean electronic permittivity is 5.21.", "Of the 13.5 that the ions add to the mean permittivity, 3.57 comes from the vibration at 106 cm⁻¹ (kinetic energy 50% O, 31% Mo and 19% Y) and 1.82 from that at 170 cm⁻¹ (50% Y, 30% Mo and 20% O). The polar vibrations' mean frequency, weighted by what each adds and taken over inverse squares, is 160 cm⁻¹.", "The lowest optical vibration's kinetic energy is 39% Y, 37% O and 24% Mo, and the highest one's 100% O.", "The structure's symmetry forbids piezoelectricity.", "For comparison, the crystal was relaxed again and calculated wholly in PBEsol, with a U of 4.38 eV on Mo. Its volume there is 1.5% smaller. Its gap on the k-mesh is then 2.95 eV. That gives a mean electronic permittivity of 5.34 and a static one of 19.0, with the lowest vibration at 58 cm⁻¹. That relaxation, and any run in PBEsol with phonons or Berry phases, count in this record's times, but not in its values.", "The remaining notes are on the crystal's structure and ground state.", "Learned potentials relaxed some other structures of this formula and put them higher, and DFT didn't calculate them, so one may still be lower."]}, "run_times": {"this_property": ["r²SCAN+U finite-difference Γ-point phonons with their ground state (20 atoms, 36 k-points, spin-polarised): 7.9 min on 16 vCPUs (AMD EPYC).", "r²SCAN+U single point with Berry-phase polarisation, 16 runs (20 atoms, 60 k-points, spin-polarised): 39 s to 1.8 min each on 16 vCPUs, summing to 18 min.", "r²SCAN+U single point with Berry-phase polarisation, 2 runs (20 atoms, 60 k-points, spin-polarised): 2.0 to 3.3 min each on 4 vCPUs.", "HSE06 single point (20 atoms, 12 k-points, spin-polarised): 20 s on 16 vCPUs (Intel Xeon).", "HSE06 DFPT permittivity and Born charges with their ground state (20 atoms, 12 k-points, spin-polarised): 14 min on 16 vCPUs (AMD EPYC).", "PBEsol+U single point, 3 runs (20 atoms, spin-polarised): from 9 s (36 k-points) to 29 s (160 k-points) on 4 vCPUs, summing to 60 s.", "PBEsol+U single point with band energies (20 atoms, 160 k-points, bands at 91 k-points, spin-polarised): 3 s on one H100 GPU.", "PBEsol+U single point with band energies, 3 runs (20 atoms, 160 k-points, spin-polarised): from 50 s (bands at 100 k-points) to 1.8 min (bands at 56 k-points) on 4 vCPUs, summing to 4.2 min.", "PBEsol+U DFPT permittivity and Born charges with their ground state (20 atoms, 12 k-points, spin-polarised): 84 s on 4 vCPUs (AMD EPYC).", "PBEsol+U DFPT permittivity and Born charges with their ground state (20 atoms, 72 k-points, 288-point k-mesh for the field's response in a reduced basis, spin-polarised): 4.6 min on 16 vCPUs (Intel Xeon).", "PBEsol+U relaxation (20 atoms, 36 k-points, spin-polarised, 6 steps): 15 s on 4 vCPUs (AMD EPYC 9R45).", "PBEsol+U DFPT Γ-point phonons, permittivity and Born charges with their ground state (20 atoms, 72 k-points, 288-point k-mesh for the field's response in a reduced basis, spin-polarised): 2.8 min on one H100 GPU.", "Together these used 13 vCPU-hours and 2.8 min of an H100."]}}